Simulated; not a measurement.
{"formula": "MgMoTeO6", "space_group": "P2_12_12", "property": "Bader charges", "method": {"name": "r²SCAN+rVV10, with Bader's analysis of the density", "program": "our DFT code", "known_error": "In our tests on over 100 crystals, our DFT code's and VASP's mean charges of an element differed by 0.01 e in the median, and by about 0.3 e at most, in perchlorates, where our DFT code's match a calculation with all the electrons."}, "notes": ["Sites are numbered by element in the order of the structure's list, and are given only where an element's atoms differ by 0.05 e or more.", "A Bader charge is not an oxidation state: in a salt it's usually smaller, and in an alloy it also counts how the atoms share the space.", "Our own script averages the atoms' charges, and gives any maximum of the density on a bond between two like atoms of a non-metal or metalloid to those atoms.", "The values leave out spin–orbit coupling.", "The remaining notes are on the crystal's structure and ground state.", "In a wide-gap oxide of Ti, V, Nb, Ta, Mo or W, the gap in r²SCAN+rVV10 is typically 0 to 15% below the measured edge of absorption, by our tests."], "values": {"mean_charges_e": {"Mg": 1.77, "Mo": 2.72, "Te": 2.48, "O": -1.16}, "charges_of_unlike_sites_e": {"O1": -0.9, "O2": -1.37, "O3": -1.22}, "mean_basin_volumes_Å3": {"Mg": 4.9, "Mo": 10.1, "Te": 15.3, "O": 14.3}}, "structure": {"cell": {"a": 5.019, "b": 5.255, "c": 8.816}, "sites": [["Mg", "2a", 0, 0, 0.0317], ["Mo", "2b", 0, 0.5, 0.6889], ["Te", "2b", 0, 0.5, 0.2465], ["O", "4c", 0.1492, 0.2831, 0.5721], ["O", "4c", 0.2233, 0.671, 0.1065], ["O", "4c", 0.2346, 0.1733, 0.2067]], "relaxed_in": "r²SCAN+rVV10", "starting_structure": "a measured one from the Crystallography Open Database"}, "ground_state": {"method": "r²SCAN+rVV10", "program": "our DFT code", "energy_above_hull_meV_per_atom": 11, "magnetic_order": "none"}, "run_times": {"this_property": ["Our DFT code, r²SCAN+rVV10 single point with Bader charges (18 atoms, 150 k-points): 21 s on 4 vCPUs (AMD EPYC)."]}}